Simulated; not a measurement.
{"formula": "Mn2RhN", "space_group": "R-3m", "property": "magnetocrystalline anisotropy and orbital moments", "method": {"name": "r²SCAN with spin–orbit coupling, in the projected form, by second variation, summed by tetrahedra", "program": "dft", "known_error": "On 20 ferromagnetic metals in our tests, given their measured structures and orders, it had the measured easy direction for 16 and the anisotropy constant within a factor of two for 10, but another order can reverse its sign. r²SCAN has no unique form for spins that can tilt. On 60 random magnets with small cells, in the DFT code but with smearing, older PAW data and coarser k-meshes, the spin–orbit part in its multicollinear form, which we trust less, differed from the projected form's by a median of 21%, and had the other sign for 6. In the projected form, second variation came within 10% of self-consistent runs for 56 of the 58 of those that had both."}, "notes": ["The anisotropy is for 0 K, and includes the dipolar energy. We haven't tested the orbital moments against measurements.", "The remaining notes are on the crystal's structure and ground state.", "r²SCAN can give a metal moments that are too large, or that the real one lacks, and can choose the wrong order.", "r²SCAN's large moments on Mn made several metals' volumes over 5% too large in our tests."], "caution": "The crystal's structure or ground state is in some doubt; see the notes after the results.", "structure": {"cell": {"a": 2.858, "c": 19.654}, "sites": [["Mn", "6c", 0, 0, 0.2278], ["Rh", "3a", 0, 0, 0], ["N", "3b", 0, 0, 0.5]], "relaxed_in": "r²SCAN", "starting_structure": "a calculated one from the Alexandria database"}, "values": {"anisotropy_constant_MJ_per_m3": 2.29, "anisotropy_energy_meV_per_magnetic_atom": 0.33, "easy_axis": "[0.50 1 0]", "hard_axis": "a", "direction_is_clear_of_the_k_point_error": true, "orbital_moments_μB": {"spins along [0.50 1 0]": {"Mn": 0.01, "Rh": 0.01, "N": -0.002}, "spins along [−0.11 −0.21 1]": {"Mn": 0.004, "Rh": -0.001, "N": -0.001}}}, "ground_state": {"method": "r²SCAN", "program": "dft", "energy_above_hull_meV_per_atom": 44, "magnetic_order": "antiferromagnetic"}, "notes_on_the_results": {"notes": ["In the calculated order, spins are opposed in 2/3 of the Mn–Mn pairs at 2.86 Å and in 2/3 at 2.91 Å. The real crystal's pattern can be another.", "Spin–orbit coupling is added to the collinear state by second variation. In r²SCAN the spin moments within atomic spheres are Mn ±3.22, Rh ±0.13 μB.", "The easiest direction is [0.50 1 0]. Spins along [−0.11 −0.21 1] cost 0.331 meV per magnetic atom more, and along a, the hardest, 0.392. The barrier between the first two is K = 2.29 MJ/m³, to within about 0.04 from the k-points and how they are summed. The order has less symmetry than the crystal, and this is for the domain whose spins are reversed by the shortest step along [110] and kept by that along a.", "In meV per magnetic atom, the energy along [−0.11 −0.21 1] less that along [0.50 1 0] is made of +0.42 from spin–orbit coupling in second variation with smearing, +0.00 from removing the smearing and −0.08 from the dipolar fields between the atoms (without a sample's shape). Half the change in each element's spin–orbit energy is Mn +0.12, Rh +0.29, N +0.00. That splits what two elements cause together equally between them, and would add up to the first part if second order were exact.", "Orbital moments are means over a site's atoms, projected on orthogonalised (Löwdin) atomic orbitals, in second variation, and positive where parallel to the atom's spin.", "The dipolar part is summed over the spin density of the run without spin–orbit coupling. It leaves out each atom's field on itself, taking an atom to be all the points that lie nearest to it.", "In its projected form, r²SCAN sees the spin density only along the direction that is being tested, so a tilt of the spins away from that direction has no exchange field.", "The finest k-mesh has 3,456 points. The directions' energies are summed on it by tetrahedra, which have no smearing but converge more slowly with the k-mesh. The density, the spin and orbital moments and the elements' shares have a Gaussian smearing of 0.1 eV. The PAW data and the cutoff, of 561 eV, are the defaults of the DFT code.", "The remaining notes are on the crystal's structure and ground state.", "In its magnetic order, a distortion strains the crystal by up to 1.5% and shifts atoms by up to 0.03 Å, which is averaged out in the structure that is given."]}, "run_times": {"this_property": ["r²SCAN single point (8 atoms, 432 k-points, spin-polarised): 19 s on 4 vCPUs (Intel Xeon).", "NumPy and SciPy, dipolar sum over the spin density: 2 s on 4 vCPUs (Intel Xeon).", "r²SCAN single point with force-theorem magnetic anisotropy, continued from the converged state (8 atoms, 432 k-points, 3,456-point k-mesh for the non-self-consistent bands, spin-polarised): 3.8 min on 4 vCPUs (Intel Xeon).", "Together these used 17 vCPU-minutes."]}}